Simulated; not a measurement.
{"property": "energy of a planar fault", "host": "Cd", "host_structure": "hcp", "fault": "I2 stacking fault on (0 0 0 1)", "series": ["The I2 stacking fault on (0 0 0 1) in hcp crystals", "Planar faults in hcp Cd"], "definition": "The energy is the excess over the perfect crystal, for each unit of the fault's area.", "method": "r²SCAN, with plane waves and PAW, in a periodic cell of 8 atoms with no vacuum, and one fault in its 23 Å. The stacking defines the structure, so none was searched for. The atoms and the cell relaxed along the normal, keeping the threefold symmetry. The plane waves faded out smoothly about a cutoff of 390 eV, with Gaussian smearing of 0.2 eV, and energies are taken to zero width. The k-mesh was 37×37×5 (generalised), shifted off Γ. The DFT code's search for lower electronic states ran on each final structure, and included magnetic ones. PBEsol, RPBE and LDA repeated it as single points on r²SCAN's structures, at 300, 300 and 300 eV. The structures were scaled by 0.988 for PBEsol, 1.035 for RPBE and 0.973 for LDA, which brings the pure host to that functional's own volume. There is no spin–orbit coupling, and no vibration or temperature. Neighbours are listed out to 3.61 Å, or to 1.22 times the nearest one's distance if that is more.", "known_errors": "Against measured intrinsic faults in eight fcc metals, three of them from compilations, the median error was 7% (11 mJ/m²) in r²SCAN, 9% in PBEsol and 21% in RPBE. Other stackings weren't checked, nor any hcp metal but Co. Cells half as long again moved 14 faults' energies by 1.2 mJ/m² (0.5%) on average, and at most by 9 (2.5%). A metal's expansion is an estimate, corrected by its leftover stress and a guessed stiffness, and can differ by 0.05 Å from its relaxed structure's.", "fault_energy_mJ_per_m2": {"r2SCAN": 62.6, "PBEsol": 71.4, "RPBE": 23.9, "LDA": 75.4}, "agreement": "The methods agree on the sign. They span 51.5, or 88% of their mean size.", "at_the_fault_r2SCAN": {"energy_for_each_cell_of_the_plane_meV": 29.7, "area_of_that_cell_ang2": 7.6, "expansion_along_the_normal_ang": 0.1, "before_relaxing_mJ_per_m2": 66.0, "layers_by_cubic_or_hexagonal_stacking": "hhhcchhh", "nearest_inequivalent_atoms": [{"element": "Cd", "height_ang": -4.41, "stacking": "hexagonal", "neighbours_ang": "6 Cd at 2.962, 3 Cd at 3.371, 3 Cd at 3.396", "bader_charge_e": 0.0}, {"element": "Cd", "height_ang": -1.48, "stacking": "cubic", "neighbours_ang": "6 Cd at 2.962, 3 Cd at 3.396, 3 Cd at 3.420", "bader_charge_e": 0.0}]}, "perfect_crystal_r2SCAN": {"space_group": "P6_3/mmc (194)", "unstrained_cell_to_which_the_indices_refer": {"a_ang": 2.962, "b_ang": 2.962, "c_ang": 5.816, "alpha": 90.0, "beta": 90.0, "gamma": 120.0}, "bulk_modulus_at_fixed_shape_and_sites_GPa": 57, "atoms": [{"element": "Cd", "neighbours_ang": "6 Cd at 2.962, 6 Cd at 3.373", "bader_charge_e": 0.0}]}, "structure_r2SCAN": {"space_group": "R-3m (166)", "cell_ang": [[2.962, 0.0, 0.0], [1.481, 2.565, 0.0], [-1.481, -0.855, 23.362]], "atoms_ang": ["Cd 0.000 0.000 -0.049", "Cd 1.481 0.855 2.858", "Cd 0.000 0.000 5.763", "Cd 1.481 0.855 8.697", "Cd 2.962 1.710 11.659", "Cd 0.000 0.000 14.592", "Cd 2.962 1.710 17.497", "Cd 0.000 0.000 20.405"]}, "run_times": ["r²SCAN relaxation of the perfect crystal, in the DFT code (2 atoms): 18 s on 8 vCPUs (AMD EPYC).", "r²SCAN relaxation of a fault, with single points of it and of the perfect crystal, in the DFT code (8 atoms): 221 s on 16 vCPUs (AMD EPYC 9755).", "PBEsol search for the perfect crystal's volume, in the DFT code (2 atoms): 16 s on 8 vCPUs (Intel Xeon).", "PBEsol single points on r²SCAN's structures, in the DFT code (8 atoms): 52 s on 16 vCPUs (AMD EPYC 9755).", "RPBE search for the perfect crystal's volume, in the DFT code (2 atoms): 25 s on 8 vCPUs (Intel Xeon).", "RPBE single points on r²SCAN's structures, in the DFT code (8 atoms): 68 s on 16 vCPUs (Intel Xeon 6975P-C).", "LDA search for the perfect crystal's volume, in the DFT code (2 atoms): 17 s on 8 vCPUs (Intel Xeon).", "LDA single points on r²SCAN's structures, in the DFT code (8 atoms): 49 s on 16 vCPUs (Intel Xeon 6975P-C)."]}